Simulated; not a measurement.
{"formula": "Sr2Pd6GaGe", "space_group": "C2/m", "property": "orbital make-up of the electronic states", "method": {"name": "r²SCAN, with Löwdin's projections of the states", "program": "our DFT code", "known_error": "In our tests on 61 crystals, our DFT code and VASP agreed within 0.05 eV on a centre and 1 point on a share nine times in ten, but another choice of orbitals often changes a share by 10 to 60% of itself, and typically moves a centre by 0.1 eV, or by 0.3 for an early metal's d and 0.7 for a metal's p."}, "notes": ["Our DFT code projects the states on free atoms' orbitals, made orthogonal by Löwdin's method, and our own script averages over energy, so counts and shares are approximate.", "A shell's centre is the mean energy of the middle 80% of its filled states, over all its element's atoms, and its marks are the means around their 10% and 90% points. Its count includes its share of the bonds, so a formally empty shell has one too.", "Energies are from the Fermi level, and states are counted down to −12 eV, or −17 for Ga 4s, Ga 4p, Ge 4s and Ge 4p. A shell may have gaps between its marks, so its centre is a mean and needn't be a level. Weight in a distant band can pull a mark far out, and the centre too.", "Densities of states are of both spins, and are converged to about 5%, except beside narrow peaks and in dips. Those at the Fermi level are averaged over about 0.1 eV, so beside a steep edge they take in its tail.", "The rest of the states lies in shells that aren't named, such as most elements' outer s, or in no orbital, as between the atoms. Most metals' empty p shells aren't projected on, so their neighbours' counts and shares take in part of that weight.", "The empty d shell of Sr is projected on for the shares, and not for the counts.", "The d shell of Sr is wide enough to take in part of the neighbours' states, so its weight at the Fermi level can be too high."], "values": {"filled_shells": {"Pd 4d": {"electrons_per_atom": 9.5, "centre_eV": -2.88, "lower_mark_eV": -4.4, "upper_mark_eV": -1.5}, "Ga 4s": {"electrons_per_atom": 1.3, "centre_eV": -6.85, "lower_mark_eV": -7.7, "upper_mark_eV": -2.4}, "Ga 4p": {"electrons_per_atom": 2.3, "centre_eV": -2.73, "lower_mark_eV": -5.0, "upper_mark_eV": -0.5}, "Ge 4s": {"electrons_per_atom": 1.4, "centre_eV": -9.32, "lower_mark_eV": -9.9, "upper_mark_eV": -3.8}, "Ge 4p": {"electrons_per_atom": 2.9, "centre_eV": -3.38, "lower_mark_eV": -5.5, "upper_mark_eV": -0.6}}, "states_at_the_fermi_level_per_eV_per_atom": 0.31, "mean_states_per_eV_per_atom_in_ranges_from_the_fermi_level": {"−1.5 to 0 eV": 0.5, "−0.3 to 0 eV": 0.24, "0 to 0.3 eV": 0.38, "0 to 1.5 eV": 0.37}, "shares_at_the_fermi_level_percent": {"Pd 4d": 33, "Ge 4p": 17, "Ga 4p": 14, "Sr 4d": 11, "Ge 4s": 1, "Ga 4s": 1, "the rest": 24}, "states_at_the_fermi_level_per_eV_per_atom_of_its_element": {"Sr 4d": 0.17, "Pd 4d": 0.17, "Ga 4s": 0.031, "Ga 4p": 0.43, "Ge 4s": 0.034, "Ge 4p": 0.51}}, "structure": {"cell": {"a": 12.088, "b": 5.624, "c": 8.194, "beta": 131.75}, "sites": [["Sr", "4i", 0.2534, 0, 0.7942], ["Pd", "4i", 0.2491, 0, 0.3814], ["Pd", "8j", 0.0158, 0.2468, 0.271], ["Ga", "2a", 0, 0, 0], ["Ge", "2d", 0, 0.5, 0.5]], "relaxed_in": "r²SCAN", "starting_structure": "a calculated one from the Alexandria database"}, "ground_state": {"method": "r²SCAN", "program": "our DFT code", "energy_above_hull_meV_per_atom": 64, "magnetic_order": "none"}, "notes_on_the_results": {"notes": ["Within 1.5 eV of the Fermi level the density of states, per eV and atom and averaged over about 0.1 eV, is highest (1.13) at the lower end of that range. Within 1.5 eV of the Fermi level it is lowest (0.23) at −0.20 eV."]}, "run_times": {"this_property": ["Our DFT code, r²SCAN single point with density of states, 2 runs (10 atoms, 8×8×8 k-mesh, 14×14×14 k-mesh for the density of states): 2.2 to 2.3 min each on 16 vCPUs (Intel Xeon).", "Of these, the runs added for the analysis of the shells (methods run: r²SCAN) used 36 vCPU-minutes.", "Of these, the runs added for the analysis of the Fermi level (methods run: r²SCAN) used 36 vCPU-minutes.", "A calculation may also rest on runs that weren't added for it."]}}